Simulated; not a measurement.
{"formula": "CrSiSe3", "space_group": "R-3", "property": "altermagnetism and spin splitting", "method": {"name": "r²SCAN+rVV10", "program": "dft", "known_error": "Its classing of a given order agreed with a second analysis for all 137 antiferromagnets in our tests, so it is as sure as the calculated order and structure."}, "notes": ["The remaining notes are on the crystal's structure and ground state.", "Without a U, the gap in r²SCAN+rVV10 of a compound with moments on an open d shell can be several times too narrow.", "r²SCAN+rVV10 can choose the wrong magnetic order, or give one to a crystal that really has none."], "values": {"is_altermagnet": false, "largest_spin_moment_within_a_sphere_μB": 2.92}, "structure": {"cell": {"a": 6.215, "c": 19.743}, "sites": [["Cr", "6c", 0, 0, 0.1663], ["Si", "6c", 0, 0, 0.4434], ["Se", "18f", 0.0014, 0.3588, 0.4171]], "relaxed_in": "r²SCAN+rVV10", "starting_structure": "a calculated one, made by putting other elements into a structure from the Materials Project or the Crystallography Open Database and relaxing it with the learned potential PET-OMat"}, "ground_state": {"method": "r²SCAN+rVV10", "program": "dft", "energy_above_hull_meV_per_atom": 0, "magnetic_order": "antiferromagnetic"}, "notes_on_the_results": {"notes": ["In the calculated order, spins are opposed in all of the Cr–Cr pairs at 3.59 Å. The real crystal's pattern can be another.", "It isn't an altermagnet, since an inversion takes one spin's atoms to the other's, which makes the two spins' bands the same at every k-point. None of the orders that were searched is one."]}}